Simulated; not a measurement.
{"formula": "V3W4Mo4", "space_group": "C2/m", "property": "Bader charges", "method": {"name": "r²SCAN, with Bader's analysis of the density", "program": "our DFT code", "known_error": "In our tests on over 100 crystals, our DFT code's and VASP's mean charges of an element differed by 0.01 e in the median, and by about 0.3 e at most, in perchlorates, where our DFT code's match a calculation with all the electrons."}, "notes": ["Sites are numbered by element in the order of the structure's list, and are given only where an element's atoms differ by 0.05 e or more.", "A Bader charge is not an oxidation state: in a salt it's usually smaller, and in an alloy it also counts how the atoms share the space.", "Our own script averages the atoms' charges, and gives any maximum of the density on a bond between two like atoms of a non-metal or metalloid to those atoms.", "Electrons between the atoms, as in an electride, count as an atom's unless the density has a maximum there.", "The values leave out spin–orbit coupling."], "values": {"mean_charges_e": {"V": 0.73, "W": -0.38, "Mo": -0.17}, "charges_of_unlike_sites_e": {"W1": -0.52, "W2": -0.23, "Mo1": -0.09, "Mo2": -0.25}, "mean_basin_volumes_Å3": {"V": 10.8, "W": 17.4, "Mo": 16.0}}, "structure": {"cell": {"a": 27.917, "b": 4.385, "c": 2.713, "beta": 93.75}, "sites": [["V", "2a", 0, 0, 0], ["V", "4i", 0.3644, 0, 0.9008], ["W", "4i", 0.09, 0, 0.7249], ["W", "4i", 0.2737, 0, 0.1861], ["Mo", "4i", 0.1803, 0, 0.4534], ["Mo", "4i", 0.4549, 0, 0.6351]], "relaxed_in": "r²SCAN", "starting_structure": "a calculated one from the Alexandria database"}, "ground_state": {"method": "r²SCAN", "program": "our DFT code", "energy_above_hull_meV_per_atom": 16, "magnetic_order": "none"}, "run_times": {"this_property": ["Our DFT code, r²SCAN single point with Bader charges (11 atoms, 560 k-points): 19 s on 16 vCPUs (AMD EPYC)."]}}